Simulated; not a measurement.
{"material": "amorphous SiO₂/largely crystalline HfO₂ with an oxide layer of 50% Sn and 50% Zr", "family": "dipole layers between amorphous silica and largely crystalline hafnia", "design": {"dopant": "Zr", "codopant": "Sn", "share": 50}, "added_cations_1e14_per_cm2": {"Sn": 3.63, "Zr": 3.63}, "method": "Learned potentials made this structure. NEP89 quenched the two films, and PET-MAD relaxed them, and then, with every mass set to 25 u, melted the middle of the stack at 5000 K, held it at 3200 K for 4.5 ps, cooled it to 1400 K in 9 ps and then to 100 K, and relaxed it. r²SCAN at 500 eV (PAW, Γ point, dipole correction) then relaxed it for up to 12 steps, towards 0.12 eV/Å. Atoms tagged 0 stayed where the potentials put them, and those tagged 2 moved as one body. The undoped stacks' and crystalline oxides' values were calculated beforehand in the DFT code, with the same PAW files. A threshold shift is the vacuum step of a blank, which is the same stack with a layer of HfO₂, less this stack's.", "check_against_measurements": "This method missed its check: for six elements, differences between mean shifts were 0.32 V off, where 0.25 was allowed and predicting no change gives 0.44. That supports a large change's direction, and not its size. The other quantities are unchecked. No measured shift was compared for Sn. No measured shift was compared for Zr.", "limits": "There is no silicon channel, gate metal or fixed charge, and the layer was put at the interface by hand. The potentials have no explicit long-range electrostatics. PET-MAD's energies favour large dipoles more than r²SCAN's do, so it probably exaggerates differences between layers. The slab's free faces can set its gap. The melt's height is fixed by an assumed volume for each oxide, which the added thickness mostly repeats.", "note": "This is one small glass. Its step scatters from glass to glass by 0.6 to 1.2 V, depending on the layer, so only the mean of many is a prediction. A state's shares are as the DFT code divides it among the atoms, and another division would give other shares.", "zero_of_the_shifts": "The blank only adds HfO₂ to HfO₂, which should shift nothing, yet its vacuum step lies 0.26 ± 0.05 V from that of the stack with no layer, for an unknown cause. So the zero of these shifts is unsure by about that much, and those from the blank were mostly more negative than the measured ones. This layer's mean shift is negative from the blank and positive from the stack with no layer, so the calculation doesn't show which way it moves a threshold.", "threshold_shift_of_all_cells_V": {"mean": -0.092, "standard_error": 0.066, "cells": 121, "mean_from_the_stack_with_no_layer": 0.193}, "r2SCAN": {"vacuum_step_hafnia_less_silica_eV": -0.822, "slab_gap_eV": 2.677, "highest_filled_state_shares": {"O": 0.95, "Si": 0.0, "Hf": 0.05, "Zr": 0.0, "Sn": 0.0}, "lowest_empty_state_shares": {"O": 0.55, "Si": 0.03, "Hf": 0.03, "Zr": 0.02, "Sn": 0.37}, "threshold_shift_V": -0.728, "largest_force_left_eV_per_angstrom": 0.056, "dopants": {"Sn": {"effective_coordination_number": 4.57, "oxygen_bond_angstrom": 1.993, "share_of_its_oxygens_on_Si": 0.5, "share_of_its_oxygens_on_Hf": 0.5}, "Zr": {"effective_coordination_number": 5.03, "oxygen_bond_angstrom": 2.075, "share_of_its_oxygens_on_Si": 0.16, "share_of_its_oxygens_on_Hf": 0.74}}, "Si_O_Si_bridges": 42, "oxygens_on_one_Si": 12, "O_O_bonds": 0}, "structure_from_the_learned_potentials": {"cell_angstrom": [10.5, 10.5, 29.0], "elements": "O O Si O O O O O O O Si O O O Si Si O O Si Si O O Si Si O O Si O Si Si O Si Si Si Si Si O Si Si O Si O Si O O O O O Si O O O O O O Si O O O O O O O Si O O Si O O O O O Hf O O Hf O O O O O Hf Hf Hf O Hf O O O O Hf O O O Hf O O Hf Hf O O O O O O O Hf O O O Hf Hf Hf O O O O O O O O Hf O O O Hf Hf Hf O Hf O Hf O O Hf O O O O Hf Hf Hf O O O Zr Zr O O O Sn O O Sn O O O Sn Sn Zr O O O O Zr O O O", "tags": "010111010010110100001001011111000111000000000101000011110111110111111000211212212211112222212211112211211212211121122121221121121222211211221221111111111111111111111111", "positions_angstrom": [[8.918, 8.432, 8.222], [10.219, 2.735, 18.037], [9.775, 1.052, 6.988], [8.078, 10.213, 9.962], [10.006, 8.578, 10.749], [3.275, 9.719, 9.677], [4.837, 8.443, 7.82], [8.352, 5.963, 16.491], [6.283, 1.078, 8.436], [0.777, 1.049, 6.401], [6.85, 7.572, 11.905], [5.702, 6.305, 5.392], [0.62, 0.376, 10.994], [4.87, 6.388, 9.756], [7.134, 6.383, 6.264], [3.054, 9.054, 13.375], [3.78, 4.45, 5.137], [2.109, 9.531, 5.276], [1.842, 8.138, 6.117], [5.511, 2.351, 7.79], [6.739, 9.01, 12.59], [2.535, 3.349, 7.09], [4.111, 5.93, 5.787], [9.452, 4.122, 10.25], [6.579, 3.515, 7.567], [3.279, 7.732, 14.257], [0.371, 1.463, 9.837], [2.859, 5.934, 11.407], [0.234, 9.565, 11.864], [8.662, 8.702, 9.801], [4.159, 5.885, 7.411], [8.142, 3.76, 7.289], [2.794, 3.078, 8.659], [4.886, 0.712, 14.756], [1.777, 4.84, 10.782], [8.517, 5.296, 13.068], [8.94, 2.442, 6.689], [2.239, 0.499, 5.974], [9.228, 8.556, 6.631], [8.087, 7.658, 5.862], [5.133, 6.892, 8.254], [8.111, 5.044, 6.264], [3.501, 2.99, 5.826], [4.367, 2.756, 8.859], [4.866, 2.257, 6.316], [10.013, 2.651, 10.516], [2.849, 6.98, 5.468], [4.893, 4.193, 11.645], [3.508, 9.333, 8.149], [3.264, 0.193, 7.255], [6.653, 6.576, 7.806], [2.259, 8.384, 7.686], [7.501, 7.694, 10.407], [0.188, 5.198, 10.454], [1.799, 3.538, 11.718], [4.067, 10.266, 10.973], [0.204, 7.961, 6.174], [2.46, 4.485, 9.363], [7.027, 2.013, 10.809], [5.485, 6.703, 12.114], [5.604, 10.332, 10.559], [3.572, 10.359, 14.285], [8.663, 4.085, 8.8], [6.793, 0.678, 9.919], [4.008, 9.104, 12.079], [8.5, 4.39, 11.65], [4.494, 5.772, 11.21], [1.787, 1.951, 9.225], [7.656, 2.726, 16.745], [9.102, 10.183, 6.379], [2.8, 1.732, 5.043], [9.939, 0.973, 8.608], [10.27, 8.044, 23.53], [4.869, 2.683, 19.916], [4.94, 0.036, 20.251], [6.77, 2.796, 23.532], [1.541, 10.409, 20.42], [1.523, 4.089, 23.904], [3.27, 1.321, 22.143], [2.99, 0.194, 18.348], [10.268, 9.295, 21.946], [3.27, 2.795, 23.53], [1.416, 1.569, 18.02], [10.359, 9.395, 19.794], [10.33, 5.367, 18.335], [8.51, 6.268, 18.621], [8.52, 1.65, 23.957], [3.27, 6.572, 22.145], [6.771, 6.571, 22.144], [8.518, 9.339, 23.904], [8.52, 5.459, 22.432], [6.924, 7.712, 18.545], [10.271, 6.573, 22.141], [1.519, 1.648, 23.955], [3.824, 6.496, 15.697], [6.713, 4.911, 18.283], [1.595, 8.071, 19.296], [10.348, 3.885, 19.781], [3.27, 8.045, 23.532], [5.02, 1.649, 23.956], [6.684, 1.42, 18.911], [1.686, 2.037, 16.151], [10.269, 1.322, 22.144], [5.244, 1.822, 13.521], [5.723, 7.025, 16.331], [5.021, 6.899, 23.956], [6.699, 3.563, 19.936], [6.769, 9.294, 21.948], [10.269, 4.046, 21.95], [8.567, 2.708, 19.887], [6.689, 9.62, 19.592], [6.678, 8.822, 16.651], [6.771, 8.044, 23.531], [3.42, 7.452, 17.367], [10.421, 0.184, 18.227], [5.016, 4.09, 23.905], [8.516, 4.091, 23.906], [1.54, 2.681, 19.809], [6.77, 1.322, 22.145], [6.198, 10.208, 15.035], [8.522, 6.898, 23.957], [5.02, 0.208, 22.431], [8.461, 5.183, 20.289], [7.927, 9.954, 17.738], [3.27, 4.045, 21.946], [3.2, 3.902, 19.873], [4.723, 1.258, 18.318], [1.519, 0.209, 22.429], [5.156, 5.199, 20.316], [5.02, 5.459, 22.432], [5.019, 9.339, 23.905], [8.518, 0.21, 22.431], [6.77, 4.044, 21.948], [3.342, 2.824, 17.989], [3.171, 9.283, 19.797], [1.518, 9.339, 23.902], [4.63, 1.576, 16.11], [8.521, 10.38, 20.257], [3.27, 9.293, 21.947], [10.27, 2.795, 23.532], [1.606, 6.433, 18.057], [1.519, 5.459, 22.432], [1.519, 6.899, 23.957], [2.31, 5.254, 16.25], [9.722, 9.769, 13.088], [8.619, 1.436, 18.186], [6.916, 2.721, 12.63], [7.476, 4.364, 13.956], [7.946, 1.414, 13.528], [3.225, 3.759, 14.091], [3.152, 3.36, 16.006], [1.557, 9.087, 12.706], [4.767, 7.991, 19.894], [7.926, 9.956, 13.788], [0.576, 7.424, 16.541], [9.39, 7.78, 19.378], [7.944, 6.757, 12.79], [9.648, 6.988, 15.365], [3.503, 2.855, 12.435], [6.937, 4.418, 16.217], [8.325, 8.543, 15.219], [3.327, 5.394, 18.591], [4.923, 4.564, 16.008], [3.472, 1.173, 11.464], [5.058, 6.524, 18.659], [9.866, 5.638, 13.91], [1.486, 5.204, 20.307], [5.404, 9.809, 17.808]]}, "structure_after_r2SCAN": {"cell_angstrom": [10.5, 10.5, 29.0], "elements": "O O Si O O O O O O O Si O O O Si Si O O Si Si O O Si Si O O Si O Si Si O Si Si Si Si Si O Si Si O Si O Si O O O O O Si O O O O O O Si O O O O O O O Si O O Si O O O O O Hf O O Hf O O O O O Hf Hf Hf O Hf O O O O Hf O O O Hf O O Hf Hf O O O O O O O Hf O O O Hf Hf Hf O O O O O O O O Hf O O O Hf Hf Hf O Hf O Hf O O Hf O O O O Hf Hf Hf O O O Zr Zr O O O Sn O O Sn O O O Sn Sn Zr O O O O Zr O O O", "tags": "010111010010110100001001011111000111000000000101000011110111110111111000211212212211112222212211112211211212211121122121221121121222211211221221111111111111111111111111", "positions_angstrom": [[8.918, 8.432, 8.222], [9.932, 2.934, 17.932], [9.775, 1.052, 6.988], [8.032, 10.257, 9.955], [9.92, 8.614, 10.751], [3.28, 9.732, 9.666], [4.837, 8.443, 7.82], [8.066, 6.184, 16.384], [6.283, 1.078, 8.436], [0.777, 1.049, 6.401], [6.775, 7.645, 11.872], [5.702, 6.305, 5.392], [0.578, 0.409, 10.972], [4.865, 6.386, 9.748], [7.134, 6.383, 6.264], [2.895, 9.199, 13.356], [3.78, 4.45, 5.137], [2.109, 9.531, 5.276], [1.842, 8.138, 6.117], [5.511, 2.351, 7.79], [6.64, 9.078, 12.548], [2.535, 3.349, 7.09], [4.111, 5.93, 5.787], [9.437, 4.161, 10.247], [6.579, 3.515, 7.567], [3.126, 7.881, 14.227], [0.35, 1.505, 9.832], [2.815, 5.988, 11.359], [0.105, 9.64, 11.853], [8.599, 8.741, 9.786], [4.159, 5.885, 7.411], [8.142, 3.76, 7.289], [2.794, 3.078, 8.659], [4.683, 0.871, 14.705], [1.744, 4.896, 10.72], [8.436, 5.376, 13.041], [8.94, 2.442, 6.689], [2.239, 0.499, 5.974], [9.228, 8.556, 6.631], [8.087, 7.658, 5.862], [5.133, 6.892, 8.254], [8.111, 5.044, 6.264], [3.501, 2.99, 5.826], [4.367, 2.756, 8.859], [4.866, 2.257, 6.316], [9.994, 2.691, 10.512], [2.849, 6.98, 5.468], [4.828, 4.241, 11.652], [3.508, 9.333, 8.149], [3.264, 0.193, 7.255], [6.653, 6.576, 7.806], [2.259, 8.384, 7.686], [7.403, 7.76, 10.36], [0.161, 5.254, 10.388], [1.729, 3.589, 11.638], [4.003, 10.355, 10.966], [0.204, 7.961, 6.174], [2.459, 4.506, 9.326], [7.016, 2.108, 10.773], [5.42, 6.764, 12.103], [5.554, 10.457, 10.617], [3.355, 10.539, 14.233], [8.663, 4.085, 8.8], [6.764, 0.742, 9.943], [3.887, 9.219, 12.091], [8.483, 4.461, 11.63], [4.448, 5.817, 11.204], [1.767, 1.971, 9.21], [7.351, 2.944, 16.653], [9.102, 10.183, 6.379], [2.8, 1.732, 5.043], [9.939, 0.973, 8.608], [9.965, 8.289, 23.404], [4.595, 2.913, 19.788], [4.631, 0.275, 20.127], [6.465, 3.042, 23.406], [1.241, 10.67, 20.277], [1.218, 4.335, 23.778], [2.965, 1.566, 22.016], [2.718, 0.404, 18.227], [9.963, 9.541, 21.82], [2.965, 3.04, 23.404], [1.122, 1.757, 17.932], [10.068, 9.616, 19.681], [10.019, 5.57, 18.214], [8.222, 6.493, 18.522], [8.215, 1.896, 23.83], [2.965, 6.817, 22.018], [6.466, 6.816, 22.018], [8.213, 9.585, 23.778], [8.215, 5.704, 22.305], [6.652, 7.946, 18.484], [9.966, 6.819, 22.014], [1.214, 1.894, 23.828], [3.543, 6.664, 15.693], [6.424, 5.125, 18.172], [1.298, 8.303, 19.234], [10.044, 4.094, 19.654], [2.965, 8.29, 23.405], [4.715, 1.894, 23.83], [6.399, 1.593, 18.812], [1.402, 2.206, 16.055], [9.964, 1.568, 22.018], [5.077, 1.955, 13.46], [5.438, 7.187, 16.333], [4.716, 7.144, 23.83], [6.412, 3.793, 19.829], [6.464, 9.54, 21.822], [9.964, 4.291, 21.824], [8.27, 2.934, 19.769], [6.396, 9.864, 19.492], [6.432, 8.997, 16.581], [6.466, 8.289, 23.405], [3.115, 7.672, 17.324], [10.123, 0.383, 18.098], [4.711, 4.335, 23.779], [8.212, 4.336, 23.78], [1.251, 2.924, 19.697], [6.465, 1.567, 22.018], [5.97, 10.348, 14.948], [8.217, 7.144, 23.83], [4.715, 0.454, 22.305], [8.15, 5.408, 20.176], [7.658, 10.162, 17.623], [2.965, 4.29, 21.82], [2.928, 4.112, 19.751], [4.447, 1.46, 18.189], [1.214, 0.454, 22.303], [4.869, 5.431, 20.204], [4.715, 5.704, 22.306], [4.714, 9.584, 23.778], [8.214, 0.455, 22.305], [6.465, 4.289, 21.822], [3.052, 3.026, 17.881], [2.881, 9.513, 19.691], [1.213, 9.585, 23.776], [4.4, 1.759, 16.026], [8.236, 10.616, 20.134], [2.965, 9.539, 21.821], [9.965, 3.04, 23.406], [1.318, 6.635, 18.062], [1.214, 5.705, 22.306], [1.214, 7.144, 23.83], [1.992, 5.44, 16.163], [9.545, 9.938, 13.008], [8.325, 1.639, 18.082], [6.776, 2.857, 12.577], [7.317, 4.49, 13.872], [7.752, 1.542, 13.525], [2.972, 3.858, 14.008], [2.829, 3.566, 15.92], [1.399, 9.157, 12.715], [4.475, 8.231, 19.807], [7.763, 10.09, 13.748], [0.328, 7.647, 16.514], [9.126, 7.979, 19.286], [7.903, 6.848, 12.725], [9.451, 7.134, 15.316], [3.395, 2.915, 12.418], [6.64, 4.635, 16.13], [8.12, 8.694, 15.169], [3.075, 5.589, 18.46], [4.632, 4.743, 15.893], [3.37, 1.259, 11.397], [4.777, 6.77, 18.576], [9.74, 5.71, 13.943], [1.197, 5.466, 20.138], [5.136, 10.006, 17.686]]}, "run_times": ["melt and quench of 2 cells with the learned potential PET-MAD, 64 runs (168 atoms): 2,034 to 7,077 s each on 4 vCPUs (AMD EPYC, Intel Xeon).", "r²SCAN relaxation, 127 runs (168 atoms): 129 to 1,223 s each on 16 vCPUs (AMD EPYC, Intel Xeon).", "HSE06 single point, 4 runs (168 atoms): 592 to 696 s each on 16 vCPUs (AMD EPYC, Intel Xeon)."]}